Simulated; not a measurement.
{"fragment": "SiH3Cl", "formula": "SiH3Cl", "face": "Rh(100)", "about": "Part of a network of reactions for the thermal atomic layer deposition of Rh on itself. The slab was cut from the crystal at rev-vdW-DF2's lattice (a = 3.811 Å), and is 7.6 Å thick, with its lowest 60% of atoms held. In rev-vdW-DF2 its surface energy is 14% above that of the lowest face that was tried, (111). In rev-vdW-DF2's tests of this slab with Cl, CO and an adatom, a finer k-mesh than the energies' moved an energy of adsorption by up to 0.01 eV (0.6%), a wider cell (where the site was the same) by 0.007 eV (0.4%), and more held layers by 0.02 eV (1.1%), where the percentages are of those energies' mean size.", "method": "Plane-wave PAW DFT. rev-vdW-DF2 made the structures and vibrations, from starts that learned potentials proposed, and r²SCAN+rVV10, optB88-vdW and RPBE are single points on those structures. optB88-vdW is close kin to rev-vdW-DF2, so their agreement shows little, and RPBE has no dispersion, so it binds large fragments too weakly. A star marks what is adsorbed. Each fragment is alone in its cell on a clean face, where a film that grows is crowded and rough. Energies are electronic, with no zero-point energy unless they say so. The slab is Rh80, with its lowest 48 atoms held, in a cell of 1.16 nm² by 25 Å, with a dipole correction. Its k-mesh is 2×2 shifted for structures and 3×3 for energies, which are extrapolated from a Gaussian smearing of 0.2 eV. Each energy had a search for lower electronic states. rev-vdW-DF2's also tested for a magnet, and the other methods have spin only where it found one. Free molecules and solids were relaxed in rev-vdW-DF2 too, in cells and meshes of their own, and each method has one cutoff for them and the slab. Atoms count as bonded within 1.22 times the sum of their covalent radii plus 0.1 Å, and hollows of different stacking aren't told apart. Wavenumbers are with the slab held still, so by the reduced mass the stretch of a bond to one of its atoms is too low, by up to about half where that atom is much the lighter.", "search": "The learned potential PET-MAD relaxed 40 starts, which were made by bringing the free molecule down onto the face, so a form that lies behind a barrier isn't among them. Another learned potential relaxed 96 more starts. DFT relaxed 2 of the proposed structures.", "known_errors": ["Against 9 binding energies of H, O and small molecules on Ru, Rh and Ir, derived from measurements, the mean absolute error was 0.33 eV (29% of the mean size) in rev-vdW-DF2, 0.49 (43%) in r²SCAN+rVV10, 0.33 (29%) in optB88-vdW and 0.29 (25%) in RPBE. In rev-vdW-DF2, all of them were too strong. RPBE's error is mostly that of NH₃ and two alkanes, which it binds too weakly or not at all. In rev-vdW-DF2, 7 differences between them of over 0.2 eV (0.61 on average) were 25% off, and 100% had the right sign. So rev-vdW-DF2 missed our pass mark (0.2 eV and 25%, with differences under 50% off and 85% right in sign). Trends between faces are barely tested. No measured case had a halogen, a precursor or a large ligand, or was on Mo or a compound.", "A random 75 early fragments were searched again, about three times as hard and from another seed. In rev-vdW-DF2 that found a state over 0.1 eV lower (3% of a mean formation energy) in 6 of them, by at most 0.8 eV. The larger ones among them had had about 50 to 65 starts on PET-MAD, where later ones have 112."], "first_starts_that_became_something_else_on_PET-MAD": {"SiH* + Cl* + 2 H*": 29, "SiCl* + 3 H*": 6, "SiHCl* + 2 H*": 5}, "outcome": "No minimum was found in which it stays whole. In rev-vdW-DF2 the lowest of its starts relaxed to SiCl* + 3 H*.", "run_times": ["a search for a fragment's poses with the learned potential PET-MAD (85 atoms): 362 s on 16 vCPUs (Intel Xeon).", "relaxations with a learned potential, and not DFT (85 atoms): 27 s on one shared H100.", "rev-vdW-DF2 relaxation of a slab, 3 runs (80 to 85 atoms): 67 to 372 s each on 16 vCPUs (AMD EPYC, Intel Xeon).", "rev-vdW-DF2 single point on a slab, with a search for lower electronic states, 2 runs (80 atoms): 36 to 509 s each on 16 vCPUs (AMD EPYC).", "r²SCAN+rVV10 single point on a slab, with a search for lower electronic states (80 atoms): 157 s on 16 vCPUs (AMD EPYC).", "optB88-vdW single point on a slab, with a search for lower electronic states (80 atoms): 129 s on 16 vCPUs (Intel Xeon).", "RPBE single point on a slab, with a search for lower electronic states (80 atoms): 153 s on 16 vCPUs (Intel Xeon)."]}